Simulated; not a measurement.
{"formula": "Ag3SiF7", "space_group": "Cm", "property": "surface energy and band edges", "of": {"face": "(1 0 0)", "terminations": ["2 F, with F at 0.39 Å and 2 Ag at 0.72 Å beneath it as cut", "2 F, with F at 0.38 Å and F at 0.54 Å beneath it as cut"]}, "method": {"name": "r²SCAN on a slab", "program": "dft"}, "notes": ["The cut breaks 7.0 Ag–F (2.44 to 2.63 Å) bonds per nm², besides 11.7 Ag–F (2.66 to 3.00 Å) contacts, for the two new faces together.", "The slab's two sides differ, so its energy and stress are their means, and any pair of numbers is in the order of the terminations.", "The slab is bare and stoichiometric. A learned potential (PET-OMat) chose its cut.", "The remaining notes are on the crystal's structure and ground state.", "r²SCAN puts Cu's and Ag's filled d levels too high, so such a compound's gap is typically 1 to 2 eV too narrow, and can close."], "caution": "Some of these results are doubtful; see the notes after them.", "structure": {"cell": {"a": 7.152, "b": 7.198, "c": 5.945, "beta": 111.52}, "sites": [["Ag", "2a", 0, 0, 0], ["Ag", "4b", 0.0599, 0.2254, 0.4437], ["Si", "2a", 0.5027, 0, 0.9668], ["F", "2a", -0.0767, 0, 0.5881], ["F", "2a", 0.3993, 0, 0.1877], ["F", "2a", 0.6093, 0, 0.7573], ["F", "4b", 0.168, 0.3337, 0.1284], ["F", "4b", 0.3427, 0.1677, 0.8193]], "relaxed_in": "r²SCAN", "starting_structure": "a calculated one from the Alexandria database", "slab": {"atoms": 66, "thickness_A": 20.0, "surface_cell": {"a": 5.95, "b": 7.2, "gamma": 90.0}}}, "values": {"mean_surface_energy_J_per_m2": null, "ionisation_energy_eV": null, "electron_affinity_eV": null}, "ground_state": {"method": "r²SCAN", "program": "dft", "energy_above_hull_meV_per_atom": 26, "magnetic_order": "none"}, "notes_on_the_results": {"notes": ["As cut, the slab has an electric field inside, from a polar cut or from charge that passes between its sides, and it wasn't relaxed. Another termination of this face needn't have one. Such a field tilts a slab's levels, and makes its energy depend on its thickness. So its figures are unreliable, and none is given as a value.", "The remaining notes are on the crystal's structure and ground state.", "The crystal's relaxation moved far from the starting structure."], "on_the_method": {"known_error": "None applies, since it gives no value."}}, "run_times": {"this_property": ["The learned potential PET-OMat, first guess at the structure, which DFT may not use (11 atoms): 11 s on 4 vCPUs (AMD EPYC).", "The learned potential PET-OMat, screening and relaxations of candidate slabs, 6 runs (at most 128 atoms): from 2.1 min (1 face) to 7.6 min (13 faces) on 16 vCPUs, summing to 22 min.", "r²SCAN single point, 26 runs: from 22 s (66 atoms, 12 k-points, cell with vacuum) to 9.8 min (77 atoms, 72 k-points, cell with vacuum) on 16 vCPUs, summing to 78 min.", "r²SCAN single point, 7 runs: from 15 s (11 atoms, 80 k-points) to 46 s (44 atoms, 6 k-points, cell with vacuum) on 4 vCPUs (Intel Xeon), summing to 2.5 min.", "r²SCAN relaxation in a fixed cell, 2 runs (9 k-points, cell with vacuum): 62 s (44 atoms, 12 steps) and 97 s (66 atoms, 9 steps) on 16 vCPUs (Intel Xeon).", "r²SCAN single point with band energies (66 atoms, 12 k-points, bands at 29 k-points, cell with vacuum): 2.4 min on 16 vCPUs (Intel Xeon).", "r²SCAN single point with band energies, 2 runs (11 atoms, bands at 1 k-point): 11 s (45 k-points) and 14 s (75 k-points) on 4 vCPUs (Intel Xeon).", "HSE06 single point with band energies (11 atoms, 75 k-points, bands at 2 k-points): 26 s on 16 vCPUs (Intel Xeon).", "HSE06 single point (44 atoms, 6 k-points, cell with vacuum): 2.1 min on 16 vCPUs (Intel Xeon).", "Together these used 29 vCPU-hours.", "These runs were for 10 cuts of its faces together."]}}